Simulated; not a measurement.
{"material": "amorphous Al₂O₃ on Ga₂AsP", "family": "amorphous insulators on silicon, germanium and other cubic channels", "design": {"channel": "Ga2AsP", "host": "Al", "guest": "Al", "share": 0.3, "nitrogen": 0}, "what": "one periodic stack of amorphous Al₂O₃ and Ga₂AsP(001), with two interfaces", "formula": "Al60Ga48As20O102P20", "method": "A stack is periodic, with two abrupt interfaces on Ga₂AsP(001), and has no native oxide, interlayer, hydrogen or fixed charge. Both of the channel's faces end in Ga. The insulator has just enough extra anions to take the electrons of the faces' cut bonds. The channel is an unstrained, ordered cell of eight atoms, and not a random alloy. The insulator was melted and quenched between the faces by the learned potential PET-MAD, with every mass set to 25 u, under restraints that keep the channel whole, its back bonds free of anions, the anions apart and the film unpolarised. Then r²SCAN relaxed it for up to about eight steps at one k-point, with the channel's inner planes held, and lined up the two sides by the potentials at their atoms. The insulator's edges are medians over 6 cells of the glass alone, which PET-MAD quenched and r²SCAN relaxed. They are from PBE0 with 1/ε∞ of exact exchange, in one snapshot of PET-MAD's zero-point and 300 K vibrations. The channel's edges are HSE06's at r²SCAN's lattice, with the valence edge raised as spin–orbit coupling raises r²SCAN's. The code is our DFT code, but for the channel's lattice and spin–orbit shift and the glass's ε∞, which are VASP's.", "check_against_measurements": {"summary": "This method failed its check, against internal photoemission from one group on 12 channels and photoemission from seven groups on silicon. Between channels, a change in the insulator's conduction edge over the channel's valence edge was 0.68 eV off (root mean square), where 0.5 was allowed and predicting no change gives 0.70. A change of insulator was 0.69 eV off for electrons, against 0.64, and 0.87 for holes, against 0.92. Without silica, both were about twice as far off as predicting no change. Against internal photoemission, the conduction edges of insulators other than silica lay 0.5 eV too low on silicon, on average, and 0.5 eV too high on germanium. Barriers for holes were 0.7 eV too high on average, and Al₂O₃'s and HfO₂'s on silicon 0.9 to 2.3 eV too high. Nine of the alloy channels weren't compared, SiGe among them. The channel's gap, which the barrier for electrons subtracts, is unchecked, as are the density, the permittivity and the bonds.", "properties": {}}, "caveats": ["The potential feels no long-range field, and it sets where the ions near the interface end up, and so the interface's dipole. Melting eight pairs again in r²SCAN moved their mean barriers by up to 0.7 eV, and the standard errors leave that out.", "A stack has a gap if r²SCAN gives it over 0.3 eV at its one k-point. The others are averaged in, and the mean is unsound if they are the majority.", "By our own rule, a cell is partly crystallised if its cations' strongest Bragg peak is over half a perfect crystal's. Glassy ones have 0.15 to 0.4 of it, and some lie between.", "The hybrid's gaps of these glasses can miss those of real films by about 2 eV either way. Silica's is 9.9 eV against a measured 8.9 (Afanas'ev and Stesmans, 2000)."], "this_stack": {"electron_barrier_ev": 2.264, "hole_barrier_ev": 3.171, "r2scan_gap_at_one_k_point_ev": 2.074}, "mean_of_all_stacks": {"electron_barrier_ev": 2.061, "hole_barrier_ev": 3.374, "percent_with_a_gap": 100.0}, "partly_crystallised": false, "strongest_bragg_peak_of_the_cations": 0.217, "mean_atom_of_the_channel_faces": {"bonds_to_insulator_anions": 2.125, "bonds_to_insulator_cations": 0.312, "bonds_along_the_face": 0.0, "share_with_under_four_bonds": 0.0}, "largest_force_left_ev_angstrom": 0.14, "quench_ps": 13.8, "structure_from_learned_potential": {"lattice_angstrom": [[11.115, 0.0, 0.0], [0.0, 11.115, 0.0], [0.0, 0.0, 32.864]], "sites_fractional": [["Ga", 0.9653, 0.9748, 0.42], ["Ga", 0.2753, 0.2674, 0.4238], ["Ga", 0.0313, 0.5076, 0.4201], ["Ga", 0.2384, 0.7511, 0.4189], ["Ga", 0.5224, 0.0447, 0.4347], ["Ga", 0.7388, 0.2575, 0.4217], ["Ga", 0.49, 0.4693, 0.4224], ["Ga", 0.7542, 0.7642, 0.4201], ["P", 0.1385, 0.3757, 0.3793], ["As", 0.3808, 0.1215, 0.3829], ["P", 0.1158, 0.8743, 0.3787], ["As", 0.3856, 0.6285, 0.3839], ["P", 0.6238, 0.3757, 0.3767], ["As", 0.8674, 0.1264, 0.381], ["P", 0.6208, 0.8879, 0.3849], ["As", 0.8764, 0.6204, 0.382], ["Ga", 0.0069, 0.2503, 0.3395], ["Ga", 0.2455, 0.0004, 0.3393], ["Ga", 0.0018, 0.7454, 0.3372], ["Ga", 0.2514, 0.5069, 0.3382], ["Ga", 0.5027, 0.2463, 0.3377], ["Ga", 0.7435, 0.9996, 0.3383], ["Ga", 0.5097, 0.7556, 0.3399], ["Ga", 0.7463, 0.5011, 0.3376], ["P", 0.125, 0.125, 0.2959], ["As", 0.375, 0.375, 0.2959], ["P", 0.125, 0.625, 0.2959], ["As", 0.375, 0.875, 0.2959], ["P", 0.625, 0.125, 0.2959], ["As", 0.875, 0.375, 0.2959], ["P", 0.625, 0.625, 0.2959], ["As", 0.875, 0.875, 0.2959], ["Ga", 0.0044, 0.0, 0.2537], ["Ga", 0.2456, 0.25, 0.2537], ["Ga", 0.0044, 0.5, 0.2537], ["Ga", 0.2456, 0.75, 0.2537], ["Ga", 0.5044, 0.0, 0.2537], ["Ga", 0.7456, 0.25, 0.2537], ["Ga", 0.5044, 0.5, 0.2537], ["Ga", 0.7456, 0.75, 0.2537], ["P", 0.125, 0.375, 0.2114], ["As", 0.375, 0.125, 0.2114], ["P", 0.125, 0.875, 0.2114], ["As", 0.375, 0.625, 0.2114], ["P", 0.625, 0.375, 0.2114], ["As", 0.875, 0.125, 0.2114], ["P", 0.625, 0.875, 0.2114], ["As", 0.875, 0.625, 0.2114], ["Ga", 0.0044, 0.25, 0.1691], ["Ga", 0.2456, 0.0, 0.1691], ["Ga", 0.0044, 0.75, 0.1691], ["Ga", 0.2456, 0.5, 0.1691], ["Ga", 0.5044, 0.25, 0.1691], ["Ga", 0.7456, 0.0, 0.1691], ["Ga", 0.5044, 0.75, 0.1691], ["Ga", 0.7456, 0.5, 0.1691], ["P", 0.125, 0.125, 0.1268], ["As", 0.375, 0.375, 0.1268], ["P", 0.125, 0.625, 0.1268], ["As", 0.375, 0.875, 0.1268], ["P", 0.625, 0.125, 0.1268], ["As", 0.875, 0.375, 0.1268], ["P", 0.625, 0.625, 0.1268], ["As", 0.875, 0.875, 0.1268], ["Ga", 0.0058, 0.0039, 0.0837], ["Ga", 0.2406, 0.2518, 0.0848], ["Ga", 0.0109, 0.4966, 0.0837], ["Ga", 0.2457, 0.7496, 0.0822], ["Ga", 0.5083, 0.9968, 0.0861], ["Ga", 0.7422, 0.2501, 0.0836], ["Ga", 0.5079, 0.5007, 0.0828], ["Ga", 0.7463, 0.747, 0.0855], ["P", 0.1231, 0.3695, 0.0379], ["As", 0.3744, 0.1232, 0.0475], ["P", 0.1306, 0.8858, 0.0384], ["As", 0.3763, 0.6195, 0.0384], ["P", 0.6329, 0.3814, 0.0372], ["As", 0.8651, 0.1193, 0.0414], ["P", 0.616, 0.8617, 0.0452], ["As", 0.8856, 0.6298, 0.0446], ["Ga", 0.9667, 0.266, 0.9992], ["Ga", 0.2776, 0.9921, 0.9974], ["Ga", 0.9878, 0.7756, 0.001], ["Ga", 0.2758, 0.4668, 0.9969], ["Ga", 0.487, 0.2587, 0.0055], ["Ga", 0.7552, 0.9605, 0.0047], ["Ga", 0.5047, 0.7389, 0.993], ["Ga", 0.7655, 0.5186, 0.9965], ["Al", 0.9599, 0.0776, 0.6295], ["O", 0.8287, 0.5841, 0.9384], ["Al", 0.1769, 0.0315, 0.6604], ["Al", 0.2371, 0.8571, 0.7244], ["O", 0.0522, 0.7319, 0.954], ["Al", 0.1847, 0.4062, 0.8865], ["Al", 0.6421, 0.4606, 0.7731], ["O", 0.4722, 0.9443, 0.6224], ["Al", 0.483, 0.8251, 0.5895], ["Al", 0.4465, 0.4616, 0.7014], ["O", 0.2384, 0.089, 0.9518], ["Al", 0.5374, 0.3056, 0.4858], ["Al", 0.5241, 0.2542, 0.7979], ["O", 0.4896, 0.7108, 0.4943], ["Al", 0.1765, 0.0029, 0.7831], ["O", 0.929, 0.7214, 0.7829], ["O", 0.5594, 0.5079, 0.7316], ["O", 0.4555, 0.2968, 0.6984], ["O", 0.7208, 0.3052, 0.6798], ["O", 0.998, 0.246, 0.5219], ["Al", 0.0446, 0.1944, 0.7234], ["O", 0.3339, 0.4804, 0.8757], ["O", 0.368, 0.4176, 0.5699], ["O", 0.1101, 0.0322, 0.6111], ["Al", 0.3583, 0.2417, 0.5615], ["O", 0.4057, 0.3461, 0.4499], ["Al", 0.1328, 0.1714, 0.5047], ["O", 0.0336, 0.7637, 0.4942], ["Al", 0.953, 0.3851, 0.8417], ["Al", 0.307, 0.272, 0.6805], ["O", 0.2324, 0.5875, 0.6096], ["O", 0.1631, 0.0193, 0.5243], ["O", 0.6905, 0.1198, 0.5911], ["O", 0.0955, 0.8838, 0.7539], ["Al", 0.807, 0.7042, 0.6622], ["O", 0.7951, 0.4803, 0.7551], ["O", 0.5772, 0.4735, 0.4719], ["O", 0.662, 0.6273, 0.7916], ["O", 0.8875, 0.3471, 0.8911], ["O", 0.2115, 0.1071, 0.8247], ["Al", 0.4128, 0.0848, 0.6216], ["Al", 0.764, 0.7243, 0.9473], ["Al", 0.2829, 0.7569, 0.8421], ["Al", 0.3854, 0.5179, 0.6135], ["O", 0.133, 0.8161, 0.5747], ["O", 0.1859, 0.6671, 0.8136], ["Al", 0.1486, 0.4737, 0.6333], ["O", 0.3717, 0.3064, 0.81], ["Al", 0.6972, 0.9676, 0.9065], ["Al", 0.2691, 0.5987, 0.7628], ["O", 0.2861, 0.3929, 0.6452], ["Al", 0.5877, 0.2062, 0.5622], ["Al", 0.1374, 0.6404, 0.9268], ["Al", 0.7338, 0.9628, 0.6116], ["O", 0.0679, 0.1255, 0.7718], ["Al", 0.8329, 0.4089, 0.7076], ["O", 0.0675, 0.5059, 0.9085], ["O", 0.8086, 0.0839, 0.6533], ["O", 0.3004, 0.4882, 0.7215], ["O", 0.2249, 0.2819, 0.5335], ["Al", 0.975, 0.3171, 0.5707], ["O", 0.4787, 0.2201, 0.6018], ["O", 0.5227, 0.8426, 0.7858], ["O", 0.382, 0.2006, 0.8867], ["O", 0.6426, 0.8452, 0.5774], ["O", 0.1833, 0.2793, 0.7143], ["O", 0.1612, 0.2173, 0.4564], ["Al", 0.9381, 0.8399, 0.7441], ["Al", 0.3475, 0.1682, 0.8382], ["Al", 0.3608, 0.611, 0.9092], ["O", 0.6093, 0.1893, 0.4522], ["Al", 0.108, 0.6211, 0.4903], ["Al", 0.8874, 0.1839, 0.8785], ["O", 0.6997, 0.8014, 0.9045], ["O", 0.5316, 0.9487, 0.8998], ["O", 0.35, 0.8484, 0.5512], ["O", 0.8365, 0.3432, 0.4539], ["O", 0.4208, 0.6756, 0.5924], ["Al", 0.0406, 0.6158, 0.7993], ["O", 0.3149, 0.0901, 0.5789], ["O", 0.9172, 0.2293, 0.6097], ["O", 0.6653, 0.998, 0.9588], ["O", 0.1135, 0.3439, 0.8431], ["Al", 0.6669, 0.4974, 0.6434], ["O", 0.0396, 0.1281, 0.8786], ["O", 0.2417, 0.7099, 0.8925], ["Al", 0.1253, 0.9029, 0.4895], ["O", 0.8854, 0.3987, 0.9767], ["O", 0.6512, 0.3186, 0.529], ["Al", 0.762, 0.229, 0.6306], ["O", 0.2587, 0.8279, 0.4711], ["O", 0.4681, 0.2094, 0.5235], ["Al", 0.9255, 0.3669, 0.4946], ["Al", 0.0727, 0.1877, 0.8251], ["Al", 0.5067, 0.0066, 0.9503], ["O", 0.402, 0.5753, 0.7965], ["O", 0.945, 0.5305, 0.8287], ["O", 0.7427, 0.6907, 0.4736], ["O", 0.5044, 0.4998, 0.6503], ["O", 0.2619, 0.5605, 0.9494], ["O", 0.1146, 0.5308, 0.7606], ["Al", 0.3407, 0.2228, 0.9367], ["O", 0.9848, 0.1726, 0.955], ["Al", 0.7227, 0.4332, 0.5556], ["O", 0.8532, 0.9632, 0.7317], ["Al", 0.2198, 0.4364, 0.5514], ["Al", 0.7456, 0.9899, 0.6949], ["O", 0.2934, 0.8985, 0.8207], ["Al", 0.1104, 0.1557, 0.9259], ["O", 0.8606, 0.761, 0.5478], ["Al", 0.5188, 0.6941, 0.7986], ["O", 0.4692, 0.1021, 0.8081], ["Al", 0.4049, 0.8404, 0.4973], ["O", 0.0156, 0.4922, 0.4793], ["O", 0.0644, 0.4887, 0.6751], ["O", 0.7052, 0.3801, 0.6061], ["Al", 0.7262, 0.7083, 0.5746], ["Al", 0.5373, 0.7892, 0.8942], ["O", 0.7331, 0.8684, 0.6575], ["Al", 0.7997, 0.6414, 0.762], ["O", 0.8439, 0.8391, 0.9762], ["O", 0.2063, 0.5893, 0.5307], ["O", 0.4536, 0.7185, 0.8544], ["O", 0.858, 0.8682, 0.4486], ["O", 0.1513, 0.6207, 0.4388], ["O", 0.3059, 0.9874, 0.7503], ["O", 0.8941, 0.9568, 0.5963], ["O", 0.3074, 0.1256, 0.6603], ["O", 0.4746, 0.6973, 0.9329], ["O", 0.4786, 0.1574, 0.959], ["O", 0.6966, 0.6428, 0.6216], ["Al", 0.9188, 0.459, 0.9274], ["O", 0.9148, 0.2371, 0.8262], ["O", 0.3075, 0.731, 0.7401], ["Al", 0.4178, 0.9537, 0.7887], ["O", 0.7914, 0.5291, 0.6748], ["O", 0.0439, 0.101, 0.6791], ["O", 0.21, 0.8894, 0.6746], ["O", 0.9556, 0.3219, 0.7215], ["O", 0.0419, 0.0108, 0.4654], ["O", 0.5699, 0.4032, 0.8205], ["O", 0.6246, 0.2848, 0.7593], ["O", 0.4148, 0.9044, 0.9773], ["O", 0.8381, 0.7253, 0.7164], ["O", 0.6745, 0.5821, 0.5435], ["Al", 0.261, 0.7044, 0.5728], ["Al", 0.1353, 0.4356, 0.7183], ["Al", 0.416, 0.4483, 0.8287], ["O", 0.477, 0.965, 0.4785], ["Al", 0.6104, 0.6159, 0.4944], ["Al", 0.2092, 0.9714, 0.5724], ["O", 0.8751, 0.4181, 0.5442], ["O", 0.0953, 0.4094, 0.5859], ["O", 0.1943, 0.2936, 0.9231], ["O", 0.7798, 0.0761, 0.8847], ["Al", 0.8703, 0.7755, 0.494], ["O", 0.9257, 0.7223, 0.6275], ["Al", 0.9702, 0.8151, 0.5894], ["O", 0.618, 0.0788, 0.7033], ["O", 0.3721, 0.3456, 0.975], ["O", 0.6569, 0.6603, 0.9816], ["Al", 0.6023, 0.2305, 0.7093]]}, "structure_after_r2scan": {"lattice_angstrom": [[11.115, 0.0, 0.0], [0.0, 11.115, 0.0], [0.0, 0.0, 32.864]], "sites_fractional": [["Ga", 0.9644, 0.9729, 0.4208], ["Ga", 0.2728, 0.2682, 0.4246], ["Ga", 0.0292, 0.5069, 0.4212], ["Ga", 0.2363, 0.7503, 0.4199], ["Ga", 0.5216, 0.0431, 0.4353], ["Ga", 0.7378, 0.2563, 0.4224], ["Ga", 0.4885, 0.468, 0.4233], ["Ga", 0.7521, 0.7634, 0.4208], ["P", 0.137, 0.3763, 0.3799], ["As", 0.3793, 0.1218, 0.3838], ["P", 0.1152, 0.874, 0.3788], ["As", 0.3847, 0.6283, 0.3848], ["P", 0.6229, 0.3756, 0.3772], ["As", 0.8672, 0.1258, 0.3817], ["P", 0.6198, 0.8878, 0.3853], ["As", 0.8756, 0.6201, 0.383], ["Ga", 0.0067, 0.2497, 0.3399], ["Ga", 0.2455, 0.0009, 0.3397], ["Ga", 0.0012, 0.7443, 0.3376], ["Ga", 0.2501, 0.5067, 0.3386], ["Ga", 0.502, 0.2449, 0.3383], ["Ga", 0.743, 0.9994, 0.3387], ["Ga", 0.5097, 0.7551, 0.3402], ["Ga", 0.7459, 0.5011, 0.3379], ["P", 0.125, 0.125, 0.2959], ["As", 0.375, 0.375, 0.2959], ["P", 0.125, 0.625, 0.2959], ["As", 0.375, 0.875, 0.2959], ["P", 0.625, 0.125, 0.2959], ["As", 0.875, 0.375, 0.2959], ["P", 0.625, 0.625, 0.2959], ["As", 0.875, 0.875, 0.2959], ["Ga", 0.0044, 0.0, 0.2537], ["Ga", 0.2456, 0.25, 0.2537], ["Ga", 0.0044, 0.5, 0.2537], ["Ga", 0.2456, 0.75, 0.2537], ["Ga", 0.5044, 0.0, 0.2537], ["Ga", 0.7456, 0.25, 0.2537], ["Ga", 0.5044, 0.5, 0.2537], ["Ga", 0.7456, 0.75, 0.2537], ["P", 0.125, 0.375, 0.2114], ["As", 0.375, 0.125, 0.2114], ["P", 0.125, 0.875, 0.2114], ["As", 0.375, 0.625, 0.2114], ["P", 0.625, 0.375, 0.2114], ["As", 0.875, 0.125, 0.2114], ["P", 0.625, 0.875, 0.2114], ["As", 0.875, 0.625, 0.2114], ["Ga", 0.0044, 0.25, 0.1691], ["Ga", 0.2456, 0.0, 0.1691], ["Ga", 0.0044, 0.75, 0.1691], ["Ga", 0.2456, 0.5, 0.1691], ["Ga", 0.5044, 0.25, 0.1691], ["Ga", 0.7456, 0.0, 0.1691], ["Ga", 0.5044, 0.75, 0.1691], ["Ga", 0.7456, 0.5, 0.1691], ["P", 0.125, 0.125, 0.1268], ["As", 0.375, 0.375, 0.1268], ["P", 0.125, 0.625, 0.1268], ["As", 0.375, 0.875, 0.1268], ["P", 0.625, 0.125, 0.1268], ["As", 0.875, 0.375, 0.1268], ["P", 0.625, 0.625, 0.1268], ["As", 0.875, 0.875, 0.1268], ["Ga", 0.0049, 0.0052, 0.0837], ["Ga", 0.239, 0.2525, 0.0845], ["Ga", 0.0091, 0.4987, 0.0836], ["Ga", 0.244, 0.75, 0.0821], ["Ga", 0.5069, 0.9984, 0.0859], ["Ga", 0.7412, 0.2504, 0.0834], ["Ga", 0.5062, 0.5026, 0.0825], ["Ga", 0.7445, 0.7477, 0.0853], ["P", 0.1202, 0.3705, 0.0379], ["As", 0.3727, 0.1239, 0.0468], ["P", 0.1288, 0.8865, 0.0387], ["As", 0.3737, 0.6214, 0.0381], ["P", 0.6316, 0.3829, 0.0374], ["As", 0.8631, 0.1181, 0.0412], ["P", 0.6129, 0.8618, 0.0447], ["As", 0.883, 0.631, 0.0441], ["Ga", 0.9644, 0.2663, 0.9992], ["Ga", 0.2744, 0.9934, 0.9971], ["Ga", 0.985, 0.7772, 0.0009], ["Ga", 0.2714, 0.4688, 0.9966], ["Ga", 0.485, 0.2619, 0.0053], ["Ga", 0.752, 0.9616, 0.0042], ["Ga", 0.5023, 0.7401, 0.9925], ["Ga", 0.763, 0.5193, 0.9961], ["Al", 0.957, 0.0765, 0.63], ["O", 0.8258, 0.5847, 0.9382], ["Al", 0.1731, 0.0312, 0.6609], ["Al", 0.2324, 0.8565, 0.7245], ["O", 0.049, 0.7332, 0.9539], ["Al", 0.1809, 0.4067, 0.8863], ["Al", 0.6386, 0.4606, 0.7734], ["O", 0.4687, 0.9433, 0.6231], ["Al", 0.4808, 0.8239, 0.5903], ["Al", 0.4431, 0.4611, 0.7018], ["O", 0.2359, 0.0908, 0.9517], ["Al", 0.5364, 0.3039, 0.4864], ["Al", 0.5201, 0.2548, 0.798], ["O", 0.4881, 0.7093, 0.4948], ["Al", 0.1724, 0.0027, 0.7834], ["O", 0.9248, 0.7217, 0.7837], ["O", 0.5557, 0.5076, 0.732], ["O", 0.4524, 0.2961, 0.699], ["O", 0.7182, 0.304, 0.6804], ["O", 0.9958, 0.2451, 0.5228], ["Al", 0.0408, 0.1938, 0.7239], ["O", 0.3301, 0.481, 0.8756], ["O", 0.3665, 0.4164, 0.5707], ["O", 0.1072, 0.0315, 0.6115], ["Al", 0.3561, 0.2407, 0.5621], ["O", 0.4046, 0.3448, 0.4504], ["Al", 0.1303, 0.1705, 0.5053], ["O", 0.0317, 0.7628, 0.4947], ["Al", 0.9494, 0.3857, 0.842], ["Al", 0.3038, 0.2708, 0.6813], ["O", 0.23, 0.5869, 0.6104], ["O", 0.1609, 0.0188, 0.525], ["O", 0.6876, 0.1187, 0.5918], ["O", 0.0913, 0.8838, 0.7541], ["Al", 0.804, 0.7038, 0.6627], ["O", 0.7915, 0.4803, 0.7555], ["O", 0.5763, 0.4718, 0.4725], ["O", 0.6575, 0.628, 0.7915], ["O", 0.8844, 0.3471, 0.8915], ["O", 0.2079, 0.1071, 0.825], ["Al", 0.4102, 0.0842, 0.6223], ["Al", 0.7614, 0.725, 0.9472], ["Al", 0.2792, 0.7569, 0.8416], ["Al", 0.3829, 0.5171, 0.6142], ["O", 0.1312, 0.8152, 0.5758], ["O", 0.1819, 0.6671, 0.8134], ["Al", 0.1464, 0.4731, 0.6339], ["O", 0.3678, 0.307, 0.8099], ["Al", 0.6931, 0.9688, 0.9064], ["Al", 0.2646, 0.5985, 0.7629], ["O", 0.2833, 0.3916, 0.646], ["Al", 0.5856, 0.2053, 0.5628], ["Al", 0.1334, 0.6415, 0.9264], ["Al", 0.7317, 0.9621, 0.6121], ["O", 0.0639, 0.1251, 0.7723], ["Al", 0.8299, 0.4084, 0.7081], ["O", 0.0643, 0.5059, 0.9086], ["O", 0.8063, 0.0833, 0.654], ["O", 0.2971, 0.4873, 0.7221], ["O", 0.2229, 0.2807, 0.5341], ["Al", 0.9733, 0.3165, 0.5715], ["O", 0.4766, 0.2189, 0.6024], ["O", 0.5176, 0.8434, 0.785], ["O", 0.3792, 0.2028, 0.8867], ["O", 0.6404, 0.8443, 0.5782], ["O", 0.18, 0.278, 0.7151], ["O", 0.1585, 0.2177, 0.4571], ["Al", 0.934, 0.8394, 0.7448], ["Al", 0.3435, 0.1693, 0.8383], ["Al", 0.3565, 0.6125, 0.9088], ["O", 0.6077, 0.1882, 0.4524], ["Al", 0.1067, 0.6205, 0.4911], ["Al", 0.884, 0.1842, 0.8785], ["O", 0.6951, 0.8025, 0.9048], ["O", 0.5273, 0.9503, 0.8997], ["O", 0.3482, 0.8475, 0.552], ["O", 0.8357, 0.3424, 0.4544], ["O", 0.4188, 0.6746, 0.5931], ["Al", 0.0366, 0.6156, 0.7997], ["O", 0.312, 0.0894, 0.5797], ["O", 0.9152, 0.2286, 0.6104], ["O", 0.6612, 0.0, 0.9587], ["O", 0.1099, 0.3442, 0.843], ["Al", 0.6643, 0.4976, 0.6439], ["O", 0.0359, 0.128, 0.8787], ["O", 0.2374, 0.7109, 0.8919], ["Al", 0.1233, 0.9023, 0.4902], ["O", 0.8843, 0.4001, 0.9772], ["O", 0.6499, 0.3174, 0.5298], ["Al", 0.7596, 0.228, 0.6311], ["O", 0.2568, 0.8269, 0.4721], ["O", 0.4661, 0.2085, 0.5242], ["Al", 0.9238, 0.3662, 0.4953], ["Al", 0.0691, 0.1876, 0.8254], ["Al", 0.5026, 0.0087, 0.9502], ["O", 0.3981, 0.5759, 0.7964], ["O", 0.9415, 0.5311, 0.8293], ["O", 0.7411, 0.6887, 0.474], ["O", 0.5017, 0.4992, 0.6509], ["O", 0.2582, 0.5628, 0.9492], ["O", 0.1103, 0.5301, 0.761], ["Al", 0.3374, 0.225, 0.9367], ["O", 0.9822, 0.172, 0.9554], ["Al", 0.7209, 0.4322, 0.5564], ["O", 0.849, 0.9625, 0.7328], ["Al", 0.2186, 0.4353, 0.5521], ["Al", 0.7429, 0.9895, 0.6955], ["O", 0.2894, 0.8985, 0.8204], ["Al", 0.1072, 0.1561, 0.9259], ["O", 0.8577, 0.7606, 0.5484], ["Al", 0.5144, 0.6953, 0.7981], ["O", 0.4641, 0.103, 0.8079], ["Al", 0.4032, 0.8387, 0.4981], ["O", 0.0142, 0.4915, 0.4802], ["O", 0.062, 0.4879, 0.6757], ["O", 0.7033, 0.3797, 0.607], ["Al", 0.7237, 0.7074, 0.5751], ["Al", 0.5331, 0.791, 0.8939], ["O", 0.7309, 0.8682, 0.6581], ["Al", 0.7962, 0.6413, 0.7624], ["O", 0.8405, 0.8398, 0.9765], ["O", 0.2051, 0.5885, 0.5315], ["O", 0.4502, 0.7201, 0.8539], ["O", 0.8568, 0.8661, 0.449], ["O", 0.1492, 0.62, 0.4394], ["O", 0.3006, 0.9878, 0.7501], ["O", 0.8918, 0.9557, 0.597], ["O", 0.3038, 0.1248, 0.6608], ["O", 0.4699, 0.699, 0.9325], ["O", 0.4752, 0.1596, 0.9591], ["O", 0.6942, 0.6426, 0.6222], ["Al", 0.9159, 0.4595, 0.9276], ["O", 0.9119, 0.2379, 0.8263], ["O", 0.3026, 0.7304, 0.74], ["Al", 0.4129, 0.9545, 0.7883], ["O", 0.7889, 0.5284, 0.6754], ["O", 0.0404, 0.1007, 0.6797], ["O", 0.2054, 0.8889, 0.6747], ["O", 0.9525, 0.3215, 0.7222], ["O", 0.0411, 0.0106, 0.4659], ["O", 0.5656, 0.4035, 0.8206], ["O", 0.6213, 0.2846, 0.7597], ["O", 0.4131, 0.9065, 0.9781], ["O", 0.8352, 0.7247, 0.7169], ["O", 0.6727, 0.5807, 0.5442], ["Al", 0.2592, 0.7036, 0.5736], ["Al", 0.1321, 0.4345, 0.7188], ["Al", 0.4119, 0.4491, 0.8286], ["O", 0.4747, 0.9634, 0.479], ["Al", 0.6088, 0.6143, 0.4951], ["Al", 0.2067, 0.9706, 0.573], ["O", 0.8732, 0.417, 0.5449], ["O", 0.0939, 0.4083, 0.5866], ["O", 0.1905, 0.2946, 0.9231], ["O", 0.7761, 0.0769, 0.8847], ["Al", 0.8685, 0.7739, 0.4945], ["O", 0.9231, 0.7224, 0.6282], ["Al", 0.9679, 0.8142, 0.5898], ["O", 0.615, 0.0781, 0.7037], ["O", 0.3678, 0.3471, 0.9754], ["O", 0.655, 0.6621, 0.9821], ["Al", 0.5993, 0.2297, 0.7097]]}, "definitions": "The barrier for holes is the channel's valence edge less the insulator's, and that for electrons is the insulator's conduction edge less the channel's. By our own rule, the glass's valence edge passes over one filled level for every 20 anions, which in oxides usually puts it 0.2 to 0.7 eV under the highest, and with nitrogen can put it further. Its conduction edge passes over up to as many empty levels that are spread over fewer than ten atoms.", "run_times": ["r²SCAN and HSE06 on the channel's crystal in our DFT code (8 atoms): 49 s on 16 vCPUs (AMD EPYC).", "melt, quench and vibrations of the glass with PET-MAD, 6 runs (125 atoms): 1,840 to 2,189 s each on 4 vCPUs (Intel Xeon).", "r²SCAN relaxation of the glass in our DFT code, 6 runs (125 atoms): 111 to 282 s each on 16 vCPUs (AMD EPYC, Intel Xeon).", "levels of the glass in our DFT code, once with HSE06 and twice with dielectric-dependent PBE0, 6 runs (125 atoms): 141 to 354 s each on 16 vCPUs (AMD EPYC, Intel Xeon).", "melt and quench of the insulator on the channel with PET-MAD, 10 runs (250 atoms): 616 to 1,339 s each on 16 vCPUs (AMD EPYC, Intel Xeon).", "r²SCAN relaxation of the stack in our DFT code, 10 runs (250 atoms): 90 to 268 s each on 16 vCPUs (AMD EPYC)."]}